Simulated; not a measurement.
{"formula": "Sc2(SeO3)3", "space_group": "P6_3/m", "property": "point defect", "of": {"defect": "interstitial O"}, "method": {"name": "HSE06 supercell at one k-point, with the atoms held where r²SCAN left them after a search in PBEsol, and corrected for its size", "program": "VASP 6.6.1, with our DFT code for the band gap and the permittivities, and pydefect 0.10.1 for the correction"}, "notes": ["Charges from +2 to −2 were calculated, in a supercell of 84 atoms whose images lie 11.2 Å apart. There, at one mean-value k-point, away from Γ, VASP relaxed 15 defect structures with PBEsol, and then, with r²SCAN, the best at each charge that the defect held. A relaxation stops, often at its first step in the second functional, once it is predicted to gain under 4 meV more in the first or 8 meV in the second, and that gain is counted. One that runs out of steps may have up to 50 meV left. The size correction (after Kumagai and Oba) uses a static permittivity of 7.5 to 9.1 by axis.", "The remaining notes are on the crystal's structure and ground state.", "The gap in r²SCAN is typically 20 to 30% too narrow, by our tests."], "caution": "Some of these results are doubtful; see the notes after them.", "structure": {"cell": {"a": 8.187, "c": 7.671}, "sites": [["Sc", "4f", "1/3", "2/3", 0.0449], ["Se", "6h", 0.3018, 0.0319, 0.25], ["O", "6h", 0.1275, 0.509, 0.25], ["O", "12i", 0.1678, 0.7489, 0.5783]], "relaxed_in": "r²SCAN", "starting_structure": "a measured one from the Crystallography Open Database"}, "values": {"host_band_gap_eV": 5.71, "stable_charges": null, "transition_levels": [{"charges": "+2/0", "above_valence_band_eV": null, "below_conduction_band_eV": null}, {"charges": "0/-2", "above_valence_band_eV": 4.03, "below_conduction_band_eV": 1.68}]}, "ground_state": {"method": "r²SCAN", "program": "our DFT code", "energy_above_hull_meV_per_atom": 0, "magnetic_order": "none"}, "notes_on_the_results": {"notes": ["VASP then ran HSE06 on five of the defect's structures and on the perfect cell, with the atoms held. Those are the states that were stable in r²SCAN or might become so, and the hybrid hasn't tested any other charge. The valence-band top is the perfect cell's highest level, moved by r²SCAN's step from its k-point to the true top, and the gap of 5.7 eV is HSE06's by our DFT code.", "As the Fermi level rises through the gap, the defect's charge seems to go from +2 to 0, then −2. (+2/0) isn't settled: at a charge of +1, a further electron may well be held like the one before it, but this method can't show by how much. Whatever that state's energy, the charges +2 and 0 cross 0.40 eV above the valence-band top and 5.31 eV below the conduction-band bottom. The charge of 0 may not be stable at all, since the state at a charge of +1 may lie lower. (0/−2) lies 4.03 eV above the valence-band top and 1.68 eV below the conduction-band bottom. It takes more than one electron at once (negative U), and there the charge −1 lies 0.60 eV higher.", "Counting from the valence-band top, the study from r²SCAN's energies, in the same gap, has (+2/0) unsettled at 0.37 eV; (0/−2) at 3.77 eV.", "At a charge of −2, it has 1 Se at 1.66 Å, and 2 O atoms have moved 0.6 to 0.8 Å away from it. At a charge of 0, it has 1 Se at 1.61 Å. At a charge of +2, with two unpaired electrons and 98% of the atoms' spin on two O, it has 1 O at 1.22 Å, and one Se atom has moved 2.0 Å away from it.", "At a charge of +2, HSE06 leaves a force of 1.2 eV/Å, net of any in the perfect cell, on an atom, so that state might gain up to some tenths of an eV by relaxing.", "Each charge's spin was chosen at a k-point that splits degenerate levels, and in PBEsol unless another came close there, so a higher one may be the true one. Only its likeliest places were calculated, so a lower one may have been missed. At a charge of +2 it has pushed one Se so far that it may have taken that atom's site, and left that atom as the interstitial. The two may then cost less apart. Only the nearest neighbours are listed, so longer bonds may be left out.", "HSE06 often makes so wide a gap too narrow, by a few tenths of an eV or, in the widest, by over 2 eV, so levels may lie further from one edge or both than is given, and one just inside the true gap may be missed."], "on_the_method": {"known_error": "This sort of defect wasn't checked systematically, but donors' levels deeper than 0.1 eV were 0.3 eV from measured ones on average, and anion vacancies' 0.5 eV."}}, "run_times": {"this_property": ["Our DFT code, r²SCAN single point (28 atoms, 3×3×3 k-mesh): 9 s on 4 vCPUs (Intel Xeon 6975P-C).", "Our DFT code, HSE06 single point with band energies (28 atoms, 3×3×3 k-mesh, bands at 1 k-point): 2.0 min on 16 vCPUs (Intel Xeon).", "Our DFT code, r²SCAN single point with band energies (28 atoms, 4×4×4 k-mesh, bands at 4 k-points): 30 s on 4 vCPUs (Intel Xeon).", "Our DFT code, r²SCAN DFPT Γ-point phonons, permittivity and Born charges with their ground state (28 atoms, 3×3×3 k-mesh, further k-points of its own for the field's response): 78 s on 16 vCPUs (AMD EPYC).", "pydefect, finite-size charge corrections, 25 runs: 2 to 4 s each on 4 vCPUs (AMD EPYC), summing to 61 s.", "Its runs, timed or not, include those on the perfect crystal, and the semilocal search for the defect's structures."]}}